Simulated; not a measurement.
{"formula": "AgSCN", "space_group": "Pnnm", "property": "band gap under pressure", "method": {"name": "r²SCAN, from cells of slightly less and more volume with the shape and atoms relaxed, at 0 K", "program": "dft", "known_error": "In our tests of r²SCAN on nine mostly stiff crystals without moments, the gap's dE/d ln V was on average 1.0 eV from the measured one and its dE/dP 7 meV per GPa, though a soft crystal's error per GPa can be many times that."}, "notes": ["The remaining notes are on the crystal's structure and ground state.", "r²SCAN puts Cu's and Ag's filled d levels too high, so such a compound's gap is typically 0.6 to 1.1 eV too narrow, and can close."], "structure": {"cell": {"a": 6.939, "b": 11.259, "c": 4.143}, "sites": [["Ag", "4g", 0.1681, 0.1443, 0], ["C", "4g", 0.3461, 0.8719, 0], ["N", "4g", 0.2492, 0.9567, 0], ["S", "4g", 0.4777, 0.7498, 0]], "relaxed_in": "r²SCAN", "starting_structure": "a calculated one from the Materials Project"}, "values": {"gap_slope_with_pressure_meV_per_GPa": 78.3, "gap_slope_with_log_volume_eV": -1.35, "least_direct_gap_slope_with_log_volume_eV": -1.35, "hydrostatic_bulk_modulus_GPa": 17.2}, "ground_state": {"method": "r²SCAN", "program": "dft", "energy_above_hull_meV_per_atom": 276, "band_gap_eV": 2.74, "magnetic_order": "none"}, "notes_on_the_results": {"notes": ["With 2% less and more volume (steps of 0.02 in ln V), and the shape and atoms relaxed, the pressure changes by +0.35 and −0.34 GPa, which is a bulk modulus of 17.2 GPa. Each 1% of volume changes a by 0.15%, b by 0.11% and c by 0.75%.", "The r²SCAN gap changes by +28 meV when squeezed and by −26 meV when stretched, so dE/d ln V is −1.35 eV and dE/dP is 78.3 meV per GPa.", "The gap stays direct, so the least direct gap has nearly the same slope.", "The remaining notes are on the crystal's structure and ground state.", "Another structure of this formula, a measured one (COD 8100412) in space group C2/c, lies 7 meV per atom below the crystal."]}, "run_times": {"this_property": ["r²SCAN relaxation in a fixed cell, 8 runs (16 atoms, 120 k-points): from 12 s (2 steps) to 24 s (5 steps) on 16 vCPUs (AMD EPYC), summing to 2.3 min.", "r²SCAN single point with band energies, 2 runs (16 atoms, 30 k-points, bands at 39 k-points): 16 to 17 s each on 4 vCPUs (AMD EPYC).", "r²SCAN single point with band energies (16 atoms, 30 k-points, bands at 39 k-points): 8 s on 16 vCPUs (AMD EPYC).", "Together these used 41 vCPU-minutes."]}}